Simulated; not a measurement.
{"formula": "Zn2GaO2N", "space_group": "Cmc2_1", "property": "point defect", "of": {"defect": "N vacancy"}, "method": {"name": "DD-RSH-CAM supercell at one k-point, with the atoms held where r²SCAN left them after a search in PBEsol, and corrected for its size", "program": "VASP 6.6.1, with our DFT code for the band gap and the permittivities, and pydefect 0.10.1 for the correction", "known_error": "Seven anion vacancies' levels were 0.2 eV from measured ones on average."}, "notes": ["Charges from +3 to +1 were calculated, in a supercell of 72 atoms whose images lie 9.6 Å apart. There, at one mean-value k-point, away from Γ, VASP relaxed seven defect structures with PBEsol, and then, with r²SCAN, the best at each charge that the defect held. A relaxation stops, often at its first step in the second functional, once it is predicted to gain under 4 meV more in the first or 8 meV in the second, and that gain is counted. One that runs out of steps may have up to 50 meV left. The size correction (after Kumagai and Oba) uses a static permittivity of 9.2 to 10.6 by axis.", "In our tests on nine oxides of Zn, Cd or main-group metals, DD-RSH-CAM's gap was always wider than the measured one, by 0.7 eV on average. So this gap may be too wide, and levels may lie nearer one edge or both than is given.", "The remaining notes are on the crystal's structure and ground state.", "The gap of an oxide of Zn, Cd, In or tetravalent Sn in r²SCAN is often half the real one."], "caution": "Some of these results are doubtful; see the notes after them.", "values": {"host_band_gap_eV": 3.53, "stable_charges": null, "transition_levels": [{"charges": "+3/+1", "above_valence_band_eV": 1.37, "below_conduction_band_eV": 2.16}, {"charges": "+1/0", "above_valence_band_eV": null, "below_conduction_band_eV": null}]}, "structure": {"cell": {"a": 9.607, "b": 5.59, "c": 5.229}, "sites": [["Zn", "8b", 0.1613, 0.1707, 0], ["Ga", "4a", 0, 0.3443, 0.4941], ["O", "8b", 0.1602, 0.1729, 0.6118], ["N", "4a", 0, 0.3433, 0.1331]], "relaxed_in": "r²SCAN", "starting_structure": "a calculated one from the Alexandria database"}, "ground_state": {"method": "r²SCAN", "program": "our DFT code", "energy_above_hull_meV_per_atom": 18, "magnetic_order": "none"}, "notes_on_the_results": {"notes": ["VASP then ran DD-RSH-CAM on three of the defect's structures and on the perfect cell, with the atoms held. Those are the states that were stable in r²SCAN or might become so, and the hybrid hasn't tested any other charge. The valence-band top is the perfect cell's highest level, moved by r²SCAN's step from its k-point to the true top, and the gap of 3.5 eV is DD-RSH-CAM's by our DFT code. DD-RSH-CAM's share of exact exchange falls from 100% at short range to 21% at long range, which is the inverse of the crystal's electronic permittivity, and is half way between at 0.3 Å.", "The study in r²SCAN has these doubts. With the Fermi level at the valence-band top, O on N's site and a distant vacancy of O together cost 2.0 eV less, so there this vacancy may turn into such a pair. No charge more negative than +1 was calculated. The defect may rearrange again to take more carriers, so which of those are stable isn't known. The hybrid ran only on its structures, so a level beside a charge of 0 isn't settled here either.", "As the Fermi level rises through the gap, the defect's charge seems to go from +3 to +1, then 0. (+3/+1) lies 1.37 eV above the valence-band top and 2.16 eV below the conduction-band bottom. It takes more than one electron at once (negative U), and there the charge +2 lies 0.18 eV higher. (+1/0) is shallow: no supercell had that charge, and a hydrogen-like model with a calculated band mass of 0.2 free-electron masses binds it by roughly 0.028 eV. No negative state was found to be stable in the gap.", "Counting from the valence-band top, the study from r²SCAN's energies, in HSE06's gap of 2.6 eV, has (+3/+1) at 0.64 eV; (+1/0) shallow, about 0.028 eV from the conduction-band bottom by a hydrogen-like model. That puts (+3/+1) 2.00 eV below HSE06's conduction-band bottom. Not all of that study's levels are settled.", "At a charge of +3, its 2 nearest Ga (at first 1.89 Å away) move about 0.5 Å outwards, and its 2 nearest Zn (at first 1.95 Å away) move about 0.45 Å outwards. At a charge of +1, its 2 nearest Ga (at first 1.89 Å away) move about 0.05 Å inwards, and its 2 nearest Zn (at first 1.95 Å away) move about 0.05 Å inwards.", "No run was made at a charge of 0, so a deeper state there isn't ruled out. No run was made at a negative charge, since the search stops where PBEsol shows no level of the defect's own for more electrons, so such a state isn't ruled out. No search was made for a distortion that traps its electron on the host's atoms, and one so light is taken to stay free."]}, "run_times": {"this_property": ["Our DFT code, r²SCAN DFPT permittivity and Born charges with their ground state (12 atoms, 5×5×5 k-mesh, further k-points of its own for the field's response): 55 s on 16 vCPUs (AMD EPYC).", "Our DFT code, RPA@r²SCAN dielectric matrix at one q-point with its ground state (12 atoms, 4 k-points, 1,260 empty bands, 150 eV screening cutoff): 20 s on 16 vCPUs (AMD EPYC).", "Our DFT code, DD-RSH-CAM single point (12 atoms, 64 k-points): 51 s on 16 vCPUs (AMD EPYC).", "Our DFT code, r²SCAN single point (12 atoms, 72 k-points): 18 s on 4 vCPUs (AMD EPYC 7R43).", "Our DFT code, HSE06 single point (12 atoms, 64 k-points): 21 s on 16 vCPUs (AMD EPYC).", "Our DFT code, r²SCAN single point with band energies (12 atoms, 126 k-points, bands at 4 k-points): 10 s on 4 vCPUs (Intel Xeon Platinum 8375C).", "Our DFT code, r²SCAN DFPT Γ-point phonons, permittivity and Born charges with their ground state (12 atoms, 5×5×5 k-mesh, further k-points of its own for the field's response): 4.1 min on 4 vCPUs (Intel Xeon Platinum 8488C).", "pydefect, finite-size charge corrections, 13 runs: 2 to 4 s each on 4 vCPUs (AMD EPYC), summing to 35 s.", "Its runs, timed or not, include those on the perfect crystal, and the semilocal search for the defect's structures."]}}